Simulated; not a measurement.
{"formula": "Li3PuSb2", "space_group": "P-3m1", "property": "magnetic ground state among collinear orders", "method": {"name": "r²SCAN", "program": "dft", "known_error": "On compounds of Ce, Yb and the actinides in our tests, it told rightly whether a magnet has a net moment or is an antiferromagnet in 29 of 41, and gave moments to 30 of 43 that have no magnetic order."}, "notes": ["The moments are spins alone, and a site's is that within a sphere whose radius is about 0.4 of its atom's shortest bond.", "The values with spin–orbit coupling rest on a further run, with no atom moved and the spins started along c. All the others leave it out. A small change in an actinide's spin doesn't show that the coupling matters little.", "A partly filled 5f shell has several states in r²SCAN, and a calculation can end in one that is up to 0.1 eV per atom above the lowest, with another gap and another ranking of the magnetic orders. In our tests, r²SCAN's volumes for metals with moments on plutonium ran from 6% too small to 10% too large.", "The moments on plutonium are the spins alone, without the orbital moment, which opposes the spin and is usually as large or larger. The real moments on plutonium, and their order, may be quite different, and in many such metals they vanish. With five 5f electrons plutonium's real moment is about 1 μB at most, and with six it is zero, so a larger spin here doesn't mean a larger real moment.", "DFT can miss strong correlation in the 5f bands of plutonium, so the real states at the Fermi level may be quite different.", "r²SCAN can give a metal moments that are too large, or that the real one lacks, and can choose the wrong order."], "caution": "Some of these results are doubtful; see the notes after them.", "values": {"magnetic_order": "antiferromagnetic", "kind_of_order_is_decided_in_this_method": false, "net_moment_μB_per_formula_unit": 0.0, "site_moments_μB": {"Pu": [5.05, -5.05]}, "with_spin_orbit": {"sizes_of_spin_moments_μB": {"Pu": 4.85}}, "without_it_on_the_same_k_points": {"sizes_of_spin_moments_μB": {"Pu": 5.05}}, "list_of_orders_from_another_structure_or_filling": [{"order": "the ground state's order (spins opposed in 2/3 of the Pu–Pu pairs at 4.57 Å and all at 7.32 Å)", "energy_meV_per_magnetic_atom": -76}, {"order": "spins opposed in none of the Pu–Pu pairs at 4.57 Å and all at 7.32 Å", "energy_meV_per_magnetic_atom": -6.6}, {"order": "parallel spins", "energy_meV_per_magnetic_atom": 0}, {"order": "spins opposed in 2/3 of the Pu–Pu pairs at 4.57 Å and none at 7.32 Å", "energy_meV_per_magnetic_atom": 2.1}]}, "structure": {"cell": {"a": 4.593, "c": 7.296}, "sites": [["Li", "1a", 0, 0, 0], ["Li", "2d", "1/3", "2/3", 0.1458], ["Pu", "1b", 0, 0, 0.5], ["Sb", "2d", "1/3", "2/3", 0.7521]], "relaxed_in": "r²SCAN", "starting_structure": "a calculated one from the Open Quantum Materials Database"}, "ground_state": {"method": "r²SCAN", "program": "dft", "energy_above_hull_meV_per_atom": 0}, "notes_on_the_results": {"notes": ["By their coarse meshes of k-points, the list's energies can be several meV off.", "The magnetic order is undecided, since the lowest states are too close to rank with confidence. One of them has a net moment of 5.0 μB per formula unit, and the values are for another. Spins are opposed in 2/3 of the Pu–Pu pairs at 4.59 Å. The spins form alternating (011) layers, 3.5 Å apart.", "This is the lowest state found from four collinear starts. The list's distances and energies, per Pu, are from rougher runs with fewer k-points, on the structure to which parallel spins first relaxed. With the two compared states relaxed and with the full k-points, this state lies 1.5 meV per Pu below parallel spins.", "Parallel spins gain 79 meV per Pu by a distortion that changes the crystal's symmetry, to which an opposed order led, and the comparison allows for that. Much of that gain may come from another filling of the f orbitals, and not from the atoms' moves.", "The list is from before parallel spins gained 79 meV per Pu, so its differences hold much of that gain, and aren't couplings of the spins.", "The ground state's bands, in r²SCAN, touch or overlap only slightly, and that functional can close a real gap.", "Spin–orbit coupling takes the ground state's density of states at the Fermi level from 0.08 to 0.00 per eV per atom."]}}